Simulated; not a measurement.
{"formula": "ZrPtAl", "space_group": "P-62m", "property": "phonon-limited electrical resistivity", "method": {"name": "Harmonic phonons and their coupling to the electrons by linear response in PBEsol, with spin–orbit coupling, and then the Boltzmann equation, whose result our own script scales to the converged plasma energy", "program": "dft", "known_error": "In our tests on 16 heavy metals it gave 0.6 to 1.3 times the measured resistivities, and typically 0.85 times."}, "notes": ["The mesh of phonons stands for a supercell 12 Å wide. The electrons' smearing of 0.4 eV, with which the phonons were calculated, can hide a weak charge-density wave. For the sums over the Fermi surface, the phonons and their coupling were interpolated onto a much denser mesh.", "The resistivity that is given without an axis is the inverse of the conductivity's mean over directions, the mean free path is a mean too, and the plasma energy a root mean square.", "In our tests on 19 superconductors, which were without spin–orbit coupling, λ in PBEsol missed the value inferred from experiment by a factor of 1.4 on average.", "It's in PBEsol since we don't run r²SCAN's linear response with spin–orbit coupling."], "caution": "Some of these results are doubtful; see the notes after them.", "values": {"resistivity_300K_microohm_cm": 93, "resistivity_by_axis_300K_microohm_cm": {"a": 190, "c": 46}, "resistivity_rise_300K_percent_per_K": 0.35, "resistivity_77K_microohm_cm": 18, "resistivity_of_8nm_wire_along_best_of_three_axes_300K_microohm_cm": 52, "current_weighted_mean_free_path_300K_nm": 2.4, "drude_lifetime_300K_fs": 6.5, "electronic_thermal_conductivity_by_wiedemann_franz_300K_W_per_m_K": 7.9, "plasma_energy_eV": 2.8, "plasma_energy_by_axis_eV": {"a": 1.9, "c": 4.1}, "root_mean_square_fermi_speed_1e6_m_per_s": 0.29, "states_of_both_spins_at_fermi_level_per_eV_per_atom": 0.64, "electron_phonon_coupling_lambda": 0.62, "transport_electron_phonon_coupling": 0.66, "phonon_energy_below_which_half_of_the_transport_coupling_lies_meV": 12, "phonon_energy_below_which_half_of_the_resistivity_at_77K_lies_meV": 8.5}, "structure": {"cell": {"a": 6.801, "c": 3.984}, "sites": [["Zr", "3f", 0.4145, 0, 0], ["Pt", "1a", 0, 0, 0], ["Pt", "2d", "1/3", "2/3", 0.5], ["Al", "3g", 0.7524, 0, 0.5]], "relaxed_in": "r²SCAN", "starting_structure": "a calculated one from the Materials Project"}, "ground_state": {"method": "r²SCAN", "program": "dft", "energy_above_hull_meV_per_atom": 0, "magnetic_order": "none"}, "notes_on_the_results": {"notes": ["A separate calculation in r²SCAN, without spin–orbit coupling, gave 61 μΩ cm at 300 K, so either value may be well off.", "The values aren't for the structure given, but for the one to which it relaxes again in PBEsol without spin–orbit coupling, where its volume is 1.6% smaller and its cell's proportions change by 3%.", "In μΩ cm, the resistivity is 1207 times the transport coupling, λ_tr, over the square of the plasma energy in eV, times 0.97 for how fully 300 K excites the phonons, and times 0.96 for the rest: the current favours the states that scatter least, and the bands change within kT of the Fermi level. The rise with temperature and the value at 77 K are by Ziman's formula, which at 77 K lay 10 to 80% above the full Boltzmann equation in our tests.", "The mean free path is so short that a real crystal's resistivity would begin to saturate, below the value given. The wire is a square one along c, the best of three directions at right angles, whose walls scatter every electron diffusely. Wires in other directions may differ: in our two tests on cubic metals, they gave up to 7% more in NiAl, and about twice as much in ReO₃.", "The mean free path isn't scaled to the converged plasma energy, and its convergence with the mesh for the Fermi surface wasn't checked. With an eighth of the points on the mesh for the Fermi surface, the resistivity comes out 1% higher, and the wire's differs by 1%. The full mesh's density of states is within 3% of the converged one. The phonons' own mesh wasn't refined. At q = (0, 0, 0.5) and q = (0.5, 0, 0.5) in the reciprocal axes of the cell that is given, where a distortion would double the primitive cell, the phonons are merely interpolated, so an instability there could be missed."]}, "run_times": {"this_property": ["PBEsol single point, 2 runs (9 atoms): 7 s (96 k-points) and 13 s (832 k-points) on 4 vCPUs (AMD EPYC).", "PBEsol relaxation (9 atoms, 360 k-points, 6 steps): 23 s on 4 vCPUs (AMD EPYC).", "PBEsol+SOC DFPT electron–phonon coupling with its ground state, Boltzmann resistivity and Eliashberg equations (9 atoms, 324 k-points, 12-point q-mesh, 6,144-point fine k- and q-mesh): 28 min on 60 vCPUs (Intel Xeon).", "Together these used 28 vCPU-hours."]}}